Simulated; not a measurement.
{"formula": "TaGe2", "space_group": "P6_222", "property": "dilute substitutional solute", "of": {"solute": "Zn"}, "method": {"name": "r²SCAN supercell, relaxed in a fixed cell and corrected for its strain", "program": "dft", "known_error": "In pure non-magnetic metals, plain r²SCAN missed 22 measured heats of solution by 0.13 eV on average and up to 0.5, 32 changes of volume by 0.6 Å³ and up to 3.8, with transition metals' the worst, and 18 bindings with a vacancy by 0.07 eV and up to 0.2, and all three heats at saturation were 0.3 to 0.7 eV too high; no compound was checked."}, "notes": ["One atom of Zn took the place of one of Ge or Ta in a supercell of 72 atoms that repeats every 9.9 Å, and the atoms were relaxed in the fixed cell. Each of two unlike sites was calculated.", "The values leave out spin–orbit coupling."], "caution": "Some of these results are doubtful; see the notes after them.", "structure": {"cell": {"a": 4.97, "c": 6.744}, "sites": [["Ta", "3c", 0.5, 0, 0], ["Ge", "6i", 0.1636, 0.3272, 0]], "relaxed_in": "r²SCAN", "starting_structure": "a measured one from the Crystallography Open Database"}, "values": {"replaces": "Ge", "heat_of_solution_from_its_element_eV": -0.08, "chemical_potential_of_the_replaced_atom_for_that_heat_from_its_element_eV": 0.0, "heat_of_solution_at_saturation_eV": -0.08, "change_of_volume_Å3_per_solute_atom": -0.7}, "ground_state": {"method": "r²SCAN", "program": "dft", "energy_above_hull_meV_per_atom": 26, "magnetic_order": "none"}, "notes_on_the_results": {"notes": ["Its heat of solution on Ge is −0.08 eV, counted from hcp Zn (space group P6_3/mmc), so dissolving it gives off heat. By these energies the host lies above a mixture of other phases, and so can't grow in equilibrium. The conditions that those would set stand in for its growth, with a chemical potential, counted from the element at 0 K, of 0.00 eV for Ge. The heat would be 2.31 eV on Ta. None of the compounds of Zn that were calculated would form first in that growth, so the heat at saturation is the same. With little or no cost even then, it may dissolve far beyond the dilute limit, or form a compound that isn't listed. The host lies 26 meV per atom above its competing phases of other formulas, and is taken as level with them for the chemical potentials, which is a convention: setting them by the host and some of those phases could move a heat by many times that much.", "With the Zn on Ge, relaxing moves the nearest atoms: 5 Ge by 0.08 Å inwards on average; 5 Ta by 0.06 Å outwards on average. The Zn ends 0.04 Å off the site, and as nearest neighbours has 5 Ge at 2.59 to 2.80 Å and 5 Ta at 2.74 to 2.92 Å. By the cell's stress and the host's bulk modulus, each atom of Zn would shrink the crystal by 0.7 Å³, or 4% of a mean atom's volume. This state has no moments, and no run started with one on the solute.", "On Ta the Zn would change the volume by +3.6 Å³, ends 0.51 Å off the site, and has 7 Ge at 2.57 to 2.81 Å and 2 Ta at 3.04 Å.", "No site between the atoms was calculated. Each cell was relaxed again after the Zn had been pushed 0.3 Å off its place, so that no symmetry could hold it. That lowered the cell's energy by 0.04 eV for the lone Zn on Ta, and the results above are for that form. A lower form may still have been missed. Zero-point motion and the entropy of vibrations are left out."]}, "run_times": {"this_property": ["Choice of a supercell: 2 s on 16 vCPUs (AMD EPYC).", "r²SCAN single point (9 atoms, 1,440 k-points): 32 s on 4 vCPUs (AMD EPYC).", "r²SCAN single point, 2 runs (9 atoms, 1,440 k-points): 25 s each on 4 vCPUs (AMD EPYC).", "r²SCAN single point, 6 runs (72 atoms): from 95 s (18 k-points, spin-polarised) to 7.1 min (180 k-points) on 16 vCPUs (AMD EPYC), summing to 20 min.", "r²SCAN relaxation in a fixed cell, 7 runs (72 atoms, 18 k-points): from 56 s (4 steps) to 2.2 min (6 steps) on 16 vCPUs (AMD EPYC), summing to 9.3 min.", "Together these used 8.0 vCPU-hours.", "Its runs, timed or not, include those on the perfect crystal, but not any shared ones behind its elements' energies and its competing phases."]}}